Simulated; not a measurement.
{"formula": "Ca3MgO4", "space_group": "Cmmm", "property": "point defect", "of": {"defect": "Li on Mg's site"}, "method": {"name": "DD-RSH-CAM supercell at one k-point, with the atoms held where r²SCAN left them after a search in PBEsol, and corrected for its size", "program": "VASP 6.6.1, with our DFT code for the band gap and the permittivities, and pydefect 0.10.1 for the correction", "known_error": "Four deep acceptors' levels were 0.4 to 1.2 eV deeper than measured."}, "notes": ["Charges from +3 to −1 were calculated, in a supercell of 72 atoms whose images lie 9.9 Å apart. There, at one mean-value k-point, away from Γ, VASP relaxed 14 defect structures with PBEsol, and then, with r²SCAN, the best at each charge that the defect held. A relaxation stops, often at its first step in the second functional, once it is predicted to gain under 4 meV more in the first or 8 meV in the second, and that gain is counted. One that runs out of steps may have up to 50 meV left. The size correction (after Kumagai and Oba) uses a static permittivity of 16.3 to 19.0 by axis.", "This Li has no valence electron left to give once the defect's charge is −1, so at +1 the further holes are on the host's atoms. Only the nearest neighbours are listed, so longer bonds may be left out.", "The remaining notes are on the crystal's structure and ground state.", "The gap in r²SCAN is typically 20 to 30% too narrow, by our tests."], "caution": "Some of these results are doubtful; see the notes after them.", "values": {"host_band_gap_eV": 7.31, "stable_charges": [1, 0, -1], "further_charges_may_be_stable": true, "transition_levels": [{"charges": "+1/0", "above_valence_band_eV": 1.31, "below_conduction_band_eV": 6.0}, {"charges": "0/-1", "above_valence_band_eV": 1.68, "below_conduction_band_eV": 5.63}]}, "structure": {"cell": {"a": 6.602, "b": 9.329, "c": 3.302}, "sites": [["Ca", "2a", 0, 0, 0], ["Ca", "4f", 0.25, 0.25, 0.5], ["Mg", "2b", 0.5, 0, 0], ["O", "4h", 0.2641, 0, 0.5], ["O", "4i", 0, 0.2577, 0]], "relaxed_in": "r²SCAN", "starting_structure": "a calculated one from the Alexandria database"}, "ground_state": {"method": "r²SCAN", "program": "our DFT code", "energy_above_hull_meV_per_atom": 85, "magnetic_order": "none"}, "notes_on_the_results": {"notes": ["VASP then ran DD-RSH-CAM on three of the defect's structures and on the perfect cell, with the atoms held. Those are the states that were stable in r²SCAN or might become so, and the hybrid hasn't tested any other charge. The valence-band top is the perfect cell's highest level, moved by r²SCAN's step from its k-point to the true top, and the gap of 7.3 eV is DD-RSH-CAM's by our DFT code. DD-RSH-CAM's share of exact exchange falls from 100% at short range to 29% at long range, which is the inverse of the crystal's electronic permittivity, and is half way between at 0.3 Å.", "As the Fermi level rises through the gap, the defect's charge goes from +1 to 0, then −1. (+1/0) lies 1.31 eV above the valence-band top and 6.00 eV below the conduction-band bottom. (0/−1) lies 1.68 eV above the valence-band top and 5.63 eV below the conduction-band bottom.", "Counting from the valence-band top, the study from r²SCAN's energies, in HSE06's gap of 5.6 eV, has (0/−1) at 0.80 eV. That puts (0/−1) 4.81 eV below HSE06's conduction-band bottom. That study's energy at a charge of 0 isn't plain r²SCAN's, whose self-interaction tends to spread a carrier. The trapped hole's energy is taken from its orbital, as calculated in the same structure without that carrier.", "At a charge of −1, it has 6 O at 2.35 to 2.45 Å, where Mg had 6 O at 2.27 Å. At a charge of 0, with one unpaired electron and 85% of the atoms' spin on one O, it has 3 O at 2.02 to 2.35 Å, where Mg had 6 O at 2.27 Å (of which 3 O are now 2.47 to 2.76 Å away), and lies 0.4 Å off the site. At a charge of +1, it has 6 O at 2.09 to 2.51 Å, where Mg had 6 O at 2.27 Å, and lies 0.3 Å off the site, and 2 O atoms have moved 0.8 Å off their sites, and two O have formed a bond of 1.54 Å.", "At a charge of +1, DD-RSH-CAM leaves a force of 1.0 eV/Å, net of any in the perfect cell, on an atom, so that state might gain up to some tenths of an eV by relaxing. With self-interaction taken out, the study in r²SCAN traps a hole 0.80 eV from the valence-band top, at a charge of 0. Methods can differ by half an eV or more on such a carrier, even on one structure.", "No starting structure put a second hole into the first one's distortion, so a state with two may lie lower than any here, which would deepen its level or add one.", "In the study in r²SCAN, the last hole at a charge of +1 is bound hardly more deeply, if at all, than one that traps itself in the perfect crystal, which gains 0.32 eV with its self-interaction avoided. So it may belong or pass to the host, and that charge may not be stable. In our tests on nine oxides of Zn, Cd or main-group metals, DD-RSH-CAM's gap was always wider than the measured one, by 0.7 eV on average. So this gap may be too wide, and levels may lie nearer one edge or both than is given."]}, "run_times": {"this_property": ["Our DFT code, r²SCAN DFPT permittivity and Born charges with their ground state (8 atoms, 96 k-points, further k-points of its own for the field's response): 13 s on 4 vCPUs (AMD EPYC).", "Our DFT code, RPA@r²SCAN dielectric matrix at one q-point with its ground state (8 atoms, 9 k-points, 913 empty bands, 150 eV screening cutoff): 11 s on 16 vCPUs (AMD EPYC).", "Our DFT code, DD-RSH-CAM single point (8 atoms, 54 k-points): 13 s on 16 vCPUs (Intel Xeon).", "Our DFT code, DD-RSH-CAM's screened stand-in single point with band energies (8 atoms, 54 k-points, bands at 1 k-point): 15 s on 16 vCPUs (AMD EPYC).", "Our DFT code, r²SCAN single point (8 atoms, 96 k-points): 4 s on 4 vCPUs (AMD EPYC).", "Our DFT code, HSE06 single point with band energies (8 atoms, 54 k-points, bands at 1 k-point): 13 s on 16 vCPUs (AMD EPYC).", "Our DFT code, r²SCAN single point with band energies (8 atoms, 225 k-points, bands at 4 k-points): 6 s on 4 vCPUs (AMD EPYC).", "Our DFT code, r²SCAN DFPT Γ-point phonons, permittivity and Born charges with their ground state (8 atoms, 96 k-points, further k-points of its own for the field's response): 14 s on 16 vCPUs (AMD EPYC).", "pydefect, finite-size charge corrections, 22 runs: 2 to 4 s each on 4 vCPUs (AMD EPYC), summing to 56 s.", "Its runs, timed or not, include those on the perfect crystal, and the semilocal search for the defect's structures."]}}